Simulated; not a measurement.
{"formula": "Ba2MgCuZn2", "space_group": "Ibam", "property": "electric field gradients and quadrupole couplings", "method": {"name": "r²SCAN", "program": "dft", "known_error": "In our tests on 74 crystals, none a known magnet or with a U, 83 quadrupole couplings lay typically 10% from the measured ones, but small ones can be far off, and in four salts with nearly degenerate d orbitals Fe's Mössbauer splittings were mostly 1.6 to 3 times too large."}, "notes": ["The gradients are for atoms at rest. Vzz is the tensor's principal value of largest size. A coupling is the size of eQVzz/h, for the isotope's tabulated quadrupole moment Q (Stone, IAEA, INDC(NDS)-0833, 2021).", "The gradients are those of the magnetic state, whose order, uneven filling of the orbitals or slight distortion can give a site a gradient or an asymmetry that the structure's symmetry forbids. Where it makes a site's atoms differ, the largest is given. An NQR line leaves out the hyperfine field of that order, which would split it."], "caution": "Some of these results are doubtful; see the notes after them.", "structure": {"cell": {"a": 7.205, "b": 14.749, "c": 6.507}, "sites": [["Ba", "8j", 0.2226, 0.3369, 0], ["Mg", "4a", 0, 0, 0.25], ["Cu", "4b", 0.5, 0, 0.25], ["Zn", "8j", 0.2229, 0.5768, 0]], "relaxed_in": "r²SCAN", "starting_structure": "a calculated one from the Alexandria database"}, "values": {"sites": {"Ba": {"Vzz_1e21_V_per_m2": -4.32, "asymmetry": 0.01, "isotope": "137Ba", "quadrupole_coupling_size_MHz": 24.6, "highest_NQR_line_MHz": 12.3}, "Mg": {"Vzz_1e21_V_per_m2": 1.51, "asymmetry": 0.32, "isotope": "25Mg", "quadrupole_coupling_size_MHz": 7.26, "highest_NQR_line_MHz": 2.14}, "Cu": {"Vzz_1e21_V_per_m2": 3.48, "asymmetry": 0.56, "Vzz_axis": "along b", "isotope": "63Cu", "quadrupole_coupling_size_MHz": 18.5, "highest_NQR_line_MHz": 9.71}, "Zn": {"Vzz_1e21_V_per_m2": 1.98, "asymmetry": 0.85, "isotope": "67Zn", "quadrupole_coupling_size_MHz": 5.84, "highest_NQR_line_MHz": 1.58}}}, "ground_state": {"method": "r²SCAN", "program": "dft", "energy_above_hull_meV_per_atom": 85, "magnetic_order": "ferromagnetic"}, "notes_on_the_results": {"notes": ["By Löwdin's projections, Cu's d orbitals hold 9.80 electrons, and dxy + dx²−y² − (dxz + dyz)/2 − dz² is 0.00, with z along the axis of Vzz. These counts move charge from anions to cations, so they compare only between sites with like neighbours, and to about 0.03 electron. A positive imbalance makes Vzz more positive, but uneven p orbitals, which aren't counted, often outweigh it.", "At Ba, Mg and Zn, a coarser mesh of k-points may change the gradient by up to a quarter, or by 0.04 × 10²¹ V/m² where it is small.", "Where the asymmetry is near 1, Vzz's sign and axis say little.", "The remaining notes are on the crystal's structure and ground state.", "DFT often gives a metal weak moments that the real one lacks, so this one's may not be real."]}, "run_times": {"this_property": ["r²SCAN single point with electric field gradients, 2 runs (12 atoms, spin-polarised): 51 s (256 k-points) and 98 s (600 k-points) on 16 vCPUs (AMD EPYC).", "r²SCAN single point (12 atoms, 256 k-points, spin-polarised): 54 s on 16 vCPUs (AMD EPYC).", "Together these used 54 vCPU-minutes."]}}